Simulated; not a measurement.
{"series": "Cu on Nb's site in different crystals", "what_changes": "the host, in order of its band gap", "about": "These values are gathered from the members' own records, and the series may have further members that aren't given here. A pair of members is compared in the methods that have both. The methods disagree on it if two put it in opposite orders, each by more than any stated margin, and it's otherwise too close to tell if one is within that margin. Signs are counted likewise. A percentage is null where the mean size is within the margin. Agreement between methods doesn't show that they're right.", "quantities": [{"quantity": "the donor level, at which it stops being positive, in eV below the conduction-band bottom", "methods_and_checks": ["Each member is one guest atom in a supercell at one k-point, corrected for the cell's size, and usually by a larger cell in r²SCAN, which in narrow gaps has four. With VASP its structures were searched for in PBEsol and relaxed in r²SCAN, with rVV10 where that is named. The hybrids HSE06 and DD-RSH-CAM, in our DFT code, start mainly from those and from each other's, and r²SCAN's levels are set against HSE06's band edges, so the three aren't independent. Spin–orbit coupling is left out. Where an element has several sites, members may be on different ones. A value that isn't settled is left out, and the members' own records have further doubts. On 104 measured levels r²SCAN was 14% of the gap off on average, which passed our mark. It missed on 3d metals on a site and in Ge. On 105 measured levels HSE06 was 13% of the gap off on average, which passed our mark. It missed on 3d metals on a site, on interstitials and in Ge. On 98 measured levels DD-RSH-CAM was 16% of the gap off on average, which passed our mark. It missed on 3d metals on a site, on interstitials, in Ge, on single acceptors, on interstitial hydrogen and on 3d metals. The tests of the method as it's run here weren't blind: the calculation, and our rules for which values count, were refined after results on those cases had been seen, though nothing was fitted to them. In earlier blind tests against measurement, all three passed our mark on hydrogen and missed it on single donors, and r²SCAN passed it on 3d metals and missed it on single acceptors. A level in the gap is never negative, so the tally of signs says nothing here."], "members": [{"member": "Nb2O5 (C2/c)", "note": "It is (+1/−2) in r²SCAN.", "r²SCAN": 2.5, "HSE06": 2.75, "DD-RSH-CAM": 2.89}, {"member": "LiNbO3 (R3c)", "note": "It is (+1/−2) in r²SCAN and HSE06. It was also given starting structures that our other runs suggested, which other members may have lacked.", "r²SCAN": 3.41, "HSE06": 3.35, "DD-RSH-CAM": 3.68}], "agreement": {"margin": 0.05, "all methods": {"on_each_member's_sign": {"agree": 2, "disagree": 0}, "on_each_pair's_order": {"agree": 1, "disagree": 0}}, "HSE06 against r²SCAN": {"on_each_member's_sign": {"agree": 2, "disagree": 0}, "on_each_pair's_order": {"agree": 1, "disagree": 0}, "mean_difference": 0.095, "mean_absolute_difference_as_percent_of_the_mean_size": 5.2, "mean_absolute_difference_in_changes_between_members_as_percent_of_their_mean_size": 34.1}, "DD-RSH-CAM against r²SCAN": {"on_each_member's_sign": {"agree": 2, "disagree": 0}, "on_each_pair's_order": {"agree": 1, "disagree": 0}, "mean_difference": 0.33, "mean_absolute_difference_as_percent_of_the_mean_size": 11.2, "mean_absolute_difference_in_changes_between_members_as_percent_of_their_mean_size": 13.2}}}, {"quantity": "the acceptor level, at which it turns negative, in eV above the valence-band top", "methods_and_checks": ["Each member is one guest atom in a supercell at one k-point, corrected for the cell's size, and usually by a larger cell in r²SCAN, which in narrow gaps has four. With VASP its structures were searched for in PBEsol and relaxed in r²SCAN, with rVV10 where that is named. The hybrids HSE06 and DD-RSH-CAM, in our DFT code, start mainly from those and from each other's, and r²SCAN's levels are set against HSE06's band edges, so the three aren't independent. Spin–orbit coupling is left out. Where an element has several sites, members may be on different ones. A value that isn't settled is left out, and the members' own records have further doubts. On 104 measured levels r²SCAN was 14% of the gap off on average, which passed our mark. It missed on 3d metals on a site and in Ge. On 105 measured levels HSE06 was 13% of the gap off on average, which passed our mark. It missed on 3d metals on a site, on interstitials and in Ge. On 98 measured levels DD-RSH-CAM was 16% of the gap off on average, which passed our mark. It missed on 3d metals on a site, on interstitials, in Ge, on single acceptors, on interstitial hydrogen and on 3d metals. The tests of the method as it's run here weren't blind: the calculation, and our rules for which values count, were refined after results on those cases had been seen, though nothing was fitted to them. In earlier blind tests against measurement, all three passed our mark on hydrogen and missed it on single donors, and r²SCAN passed it on 3d metals and missed it on single acceptors. A level in the gap is never negative, so the tally of signs says nothing here."], "members": [{"member": "Nb2O5 (C2/c)", "note": "It is (+1/−2) in r²SCAN. It is (0/−3) in HSE06 and DD-RSH-CAM.", "r²SCAN": 1.56, "HSE06": 1.81, "DD-RSH-CAM": 2.39}, {"member": "LiNbO3 (R3c)", "note": "It is (+1/−2) in r²SCAN and HSE06. It is (0/−3) in DD-RSH-CAM. It was also given starting structures that our other runs suggested, which other members may have lacked.", "r²SCAN": 1.62, "HSE06": 1.78, "DD-RSH-CAM": 2.63}], "agreement": {"margin": 0.05, "all methods": {"on_each_member's_sign": {"agree": 2, "disagree": 0}, "on_each_pair's_order": {"agree": 0, "disagree": 0, "too_close_to_tell": 1}}, "HSE06 against r²SCAN": {"on_each_member's_sign": {"agree": 2, "disagree": 0}, "on_each_pair's_order": {"agree": 0, "disagree": 0, "too_close_to_tell": 1}, "mean_difference": 0.205, "mean_absolute_difference_as_percent_of_the_mean_size": 12.9, "mean_absolute_difference_in_changes_between_members_as_percent_of_their_mean_size": 150.0}, "DD-RSH-CAM against r²SCAN": {"on_each_member's_sign": {"agree": 2, "disagree": 0}, "on_each_pair's_order": {"agree": 1, "disagree": 0}, "mean_difference": 0.92, "mean_absolute_difference_as_percent_of_the_mean_size": 57.9, "mean_absolute_difference_in_changes_between_members_as_percent_of_their_mean_size": 300.0}}}, {"quantity": "formation energy from the elements at 0 K, with the Fermi level in mid-gap, in eV", "methods_and_checks": ["The guest comes from its element at 0 K, and any atom that it replaces returns to its own, so no compound limits their chemical potentials. The Fermi level is in the middle of HSE06's gap, and each method has its own lowest charge there. The elements have r²SCAN's structures and magnetic orders in each method, but for weak moments and moves worth under 0.05 eV, and any change that r²SCAN found in a larger supercell is added in each. Unless it's noted otherwise, the r²SCAN and rev-vdW-DF2 values are VASP's, shifted by our DFT code's difference from it on single points in r²SCAN. The HSE06 value comes from the same code and supercells as its levels, with no dispersion forces. The rev-vdW-DF2 value comes from single points in VASP on r²SCAN's structures and spins, at each charge within 0.5 eV of the lowest in r²SCAN. HSE06's and rev-vdW-DF2's formation energies haven't been checked against measurements."], "members": [{"member": "Nb2O5 (C2/c)", "note": "The charge in mid-gap is −2 in r²SCAN, −3 in HSE06, −2 in rev-vdW-DF2. HSE06's value rests on elemental Nb, and a hybrid is poorly suited to a metal with partly filled d bands. The shift of VASP's values is 0.46 eV upwards.", "r²SCAN": 10.09, "HSE06": 9.9, "rev-vdW-DF2": 9.87}, {"member": "LiNbO3 (R3c)", "note": "The charge in mid-gap is −2 in r²SCAN, −3 in HSE06, −2 in rev-vdW-DF2. HSE06's value rests on elemental Nb, and a hybrid is poorly suited to a metal with partly filled d bands. The shift of VASP's values is 0.54 eV upwards. It was also given starting structures that our other runs suggested, which other members may have lacked.", "r²SCAN": 9.9, "HSE06": 9.74, "rev-vdW-DF2": 9.68}], "agreement": {"margin": 0.1, "all methods": {"on_each_member's_sign": {"agree": 2, "disagree": 0}, "on_each_pair's_order": {"agree": 1, "disagree": 0}}, "HSE06 against r²SCAN": {"on_each_member's_sign": {"agree": 2, "disagree": 0}, "on_each_pair's_order": {"agree": 1, "disagree": 0}, "mean_difference": -0.175, "mean_absolute_difference_as_percent_of_the_mean_size": 1.8, "mean_absolute_difference_in_changes_between_members_as_percent_of_their_mean_size": 15.8}, "rev-vdW-DF2 against r²SCAN": {"on_each_member's_sign": {"agree": 2, "disagree": 0}, "on_each_pair's_order": {"agree": 1, "disagree": 0}, "mean_difference": -0.22, "mean_absolute_difference_as_percent_of_the_mean_size": 2.2, "mean_absolute_difference_in_changes_between_members_as_percent_of_their_mean_size": 0.0}}}]}